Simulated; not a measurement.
{"formula": "PbInGaF6", "space_group": "P312", "property": "refractive index and optical absorption", "method": {"name": "r²SCAN with spin–orbit coupling, by independent particles, with the shift that would give HSE06's gap without the coupling, and without excitons, local fields or phonons", "program": "dft", "known_error": "In our tests it missed 15 measured gaps of compounds of Tl, Pb or Bi by 0.4 eV on average, mostly too low, and eight refractive indices were 4% too high."}, "notes": ["Each transition is smeared by 0.1 eV, which limits how well an onset is placed.", "In our tests on five halides of Tl or Pb, HSE06's gap with the coupling was 0.4 to 1.0 eV narrower than the measured one.", "The remaining notes are on the crystal's structure and ground state.", "Without spin–orbit coupling, the gap in r²SCAN of a halide of Tl or Pb is typically about 10% too narrow.", "With spin–orbit coupling a gap in r²SCAN is usually too narrow, so it needn't be nearer the real one than the gap without."], "structure": {"cell": {"a": 5.991, "c": 5.311}, "sites": [["Pb", "1a", 0, 0, 0], ["In", "1d", "1/3", "2/3", 0.5], ["Ga", "1e", "2/3", "1/3", 0], ["F", "6l", 0.4, 0.0747, 0.7976]], "relaxed_in": "r²SCAN", "starting_structure": "a calculated one from the Alexandria database"}, "values": {"refractive_index_at_long_wavelengths": 1.71, "electronic_permittivity": 2.92, "refractive_index_at_589_nm": 1.76, "refractive_index_at_589_nm_by_polarisation": {"across c": 1.77, "along c": 1.74}, "birefringence_at_long_wavelengths": 0.034, "birefringence_at_589_nm": 0.034, "abbe_number": 19, "onset_of_direct_absorption_at_1_per_μm_eV": 4.1, "onset_above_band_gap_eV": 0.19, "onset_of_direct_absorption_at_10_per_μm_eV": 4.13, "direct_absorption_at_589_nm_per_μm": 0, "efficiency_of_an_ideal_solar_cell_0.5_μm_thick_by_direct_absorption_percent": 0.0}, "ground_state": {"method": "r²SCAN", "program": "dft", "energy_above_hull_meV_per_atom": 93, "magnetic_order": "none"}, "notes_on_the_results": {"notes": ["Every transition is moved up by 0.69 eV, which without the coupling would make the least direct gap 4.41 eV, as in HSE06. The coupling narrows r²SCAN's least direct gap by 0.31 eV, to 3.41 eV, which the shift makes 4.10 eV. It narrows r²SCAN's band gap by 0.32 eV, and the same change turns the 4.23 eV in HSE06 into 3.91 eV.", "All polarisations reach 1 per μm together, at 4.10 eV.", "Up to 11 eV, the mean ε₂, smoothed by 0.1 eV, has 5 peaks, of which the lowest in energy and the most prominent are 1.5 at 4.5 eV, 3.2 at 5.4 eV, 3.1 at 6.7 eV and 2.2 at 8.6 eV.", "Without the coupling, by the same functional and shift, absorption would reach 1 per μm at 4.41 eV, which is 0.18 eV above its band gap of 4.23 eV; the spread between polarisations would be 0.09 eV; the index at 589 nm would be 1.74; the Abbe number would be 21.3; a film's efficiency would be 0.0%."]}, "run_times": {"this_property": ["r²SCAN single point, 2 runs (9 atoms): 7 s (80 k-points) and 39 s (7×7×7 k-mesh) on 4 vCPUs (Intel Xeon).", "HSE06 single point with band energies (9 atoms, 4×4×4 k-mesh, bands at 2 k-points): 30 s on 16 vCPUs (Intel Xeon).", "r²SCAN+SOC single point with band energies (9 atoms, 80 k-points, with a search for the band edges over many further k-points): 15 s on 16 vCPUs (Intel Xeon).", "r²SCAN+SOC single point with independent-particle optics (9 atoms, 150 k-points, 9,600-point k-mesh for the optics, 150 bands): 13 min on 16 vCPUs (Intel Xeon).", "r²SCAN single point with independent-particle optics (9 atoms, 150 k-points, 9,600-point k-mesh for the optics, 75 bands): 2.3 min on 16 vCPUs (Intel Xeon).", "r²SCAN single point with independent-particle optics (9 atoms, 150 k-points, 75 bands, k·p interpolation between the k-points): 44 s on 4 vCPUs (Intel Xeon).", "Together these used 4.4 vCPU-hours."]}}